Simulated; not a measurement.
{"formula": "NiIr2Zn3", "space_group": "Cmmm", "property": "orbital make-up of the electronic states", "method": {"name": "r²SCAN, with Löwdin's projections of the states", "program": "our DFT code", "known_error": "In our tests on 61 crystals, our DFT code and VASP agreed within 0.05 eV on a centre and 1 point on a share nine times in ten, but another choice of orbitals often changes a share by 10 to 60% of itself, and typically moves a centre by 0.1 eV, or by 0.3 for an early metal's d and 0.7 for a metal's p."}, "notes": ["Our DFT code projects the states on free atoms' orbitals, made orthogonal by Löwdin's method, and our own script averages over energy, so counts and shares are approximate.", "A shell's centre is the mean energy of the middle 80% of its filled states, over all its element's atoms, and its marks are the means around their 10% and 90% points. Its count includes its share of the bonds, so a formally empty shell has one too.", "In our tests against measurement (in arXiv:1505.05245 and arXiv:2007.11150), r²SCAN put the d states of Zn and Cd 1.6 to 3.2 eV too high.", "Energies are from the Fermi level, and states are counted down to −12 eV, or −17 for Zn 3d. A shell may have gaps between its marks, so its centre is a mean and needn't be a level. Weight in a distant band can pull a mark far out, and the centre too.", "Densities of states are of both spins, and are converged to about 5%, except beside narrow peaks and in dips. Those at the Fermi level are averaged over about 0.1 eV, so beside a steep edge they take in its tail.", "The rest of the states lies in shells that aren't named, such as most elements' outer s, or in no orbital, as between the atoms. Most metals' empty p shells aren't projected on, so their neighbours' counts and shares take in part of that weight.", "These states are calculated without spin–orbit coupling, which would split Ir 5d."], "values": {"filled_shells": {"Ni 3d": {"electrons_per_atom": 9.0, "centre_eV": -1.32, "lower_mark_eV": -3.0, "upper_mark_eV": -0.5}, "Ir 5d": {"electrons_per_atom": 8.5, "centre_eV": -2.42, "lower_mark_eV": -5.7, "upper_mark_eV": -0.5}, "Zn 3d": {"electrons_per_atom": 10.0, "centre_eV": -6.96, "lower_mark_eV": -7.5, "upper_mark_eV": -5.9}}, "states_at_the_fermi_level_per_eV_per_atom": 0.4, "mean_states_per_eV_per_atom_in_ranges_from_the_fermi_level": {"−1.5 to 0 eV": 1.39, "−0.3 to 0 eV": 0.62, "0 to 0.3 eV": 0.33, "0 to 1.5 eV": 0.28}, "shares_at_the_fermi_level_percent": {"Ir 5d": 48, "Ni 3d": 26, "Zn 3d": 3, "the rest": 23}, "states_at_the_fermi_level_per_eV_per_atom_of_its_element": {"Ni 3d": 0.63, "Ir 5d": 0.57, "Zn 3d": 0.022}}, "structure": {"cell": {"a": 4.136, "b": 12.379, "c": 3.04}, "sites": [["Ni", "2a", 0, 0, 0], ["Ir", "4i", 0, 0.3358, 0], ["Zn", "2c", 0.5, 0, 0.5], ["Zn", "4j", 0, 0.1619, 0.5]], "relaxed_in": "r²SCAN", "starting_structure": "a calculated one from the Alexandria database"}, "ground_state": {"method": "r²SCAN", "program": "our DFT code", "energy_above_hull_meV_per_atom": 26, "magnetic_order": "none"}, "notes_on_the_results": {"notes": ["Within 1.5 eV of the Fermi level the density of states, per eV and atom and averaged over about 0.1 eV, is highest (2.00) at −0.80 eV. It stays above half of that from −1.93 to −0.28 eV, which reaches beyond those 1.5 eV. Within 1.5 eV of the Fermi level it is lowest (0.13) at +0.80 eV.", "The remaining notes are on the crystal's structure and ground state.", "Spin–orbit coupling takes the ground state's density of states at the Fermi level from 0.40 to 0.49 per eV per atom."]}, "run_times": {"this_property": ["Our DFT code, r²SCAN single point with density of states (6 atoms, 972 k-points, 6,358-point k-mesh for the density of states): 22 s on 16 vCPUs (AMD EPYC)."]}}